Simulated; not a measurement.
{"material": "amorphous Al₀.₉Si₀.₁O₁.₅₅ on Ge", "family": "amorphous insulators on silicon, germanium and other cubic channels", "design": {"channel": "Ge", "host": "Al", "guest": "Si", "share": 0.1, "nitrogen": 0}, "what": "one cell of amorphous Al₀.₉Si₀.₁O₁.₅₅", "formula": "Al44O76Si5", "method": "Quenched from the melt with the learned potential PET-MAD, which also gave the vibrations, and relaxed with its cell in r²SCAN (our DFT code). The gap with vibrations is from one snapshot, so its difference from the gap at rest is noisy. A gap is at Γ. It passes over one filled level for every 20 anions, and up to as many empty ones that are spread over fewer than ten atoms. Our DFT code is version 0.2.0, and VASP is version 6.6.1, in our patched build r10. PET-MAD gives forces in two ways, as the gradient of its energy and by a quicker direct prediction, which needn't agree with it. This cell was quenched with the gradient, and the glasses in the method's own check against measurements with the direct forces. The optical permittivity is from r²SCAN in VASP.", "check_against_measurements": {"summary": "This method failed its check, against internal photoemission from one group on 12 channels and photoemission from seven groups on silicon. Between channels, a change in the insulator's conduction edge over the channel's valence edge was 0.68 eV off (root mean square), where 0.5 was allowed and predicting no change gives 0.70. A change of insulator was 0.69 eV off for electrons, against 0.64, and 0.87 for holes, against 0.92. Without silica, both were about twice as far off as predicting no change. Against internal photoemission, the conduction edges of insulators other than silica lay 0.5 eV too low on silicon, on average, and 0.5 eV too high on germanium. Barriers for holes were 0.7 eV too high on average, and Al₂O₃'s and HfO₂'s on silicon 0.9 to 2.3 eV too high. Nine of the alloy channels weren't compared, SiGe among them. The channel's gap, which the barrier for electrons subtracts, is unchecked, as are the density, the permittivity and the bonds.", "properties": {}}, "caveats": ["By our own rule, a cell is partly crystallised if its cations' strongest Bragg peak is over half a perfect crystal's. Glassy ones have 0.15 to 0.4 of it, and some lie between.", "The hybrid's gaps of these glasses can miss those of real films by about 2 eV either way. Silica's is 9.9 eV against a measured 8.9 (Afanas'ev and Stesmans, 2000)."], "quench_ps": 14.1, "partly_crystallised": false, "density_g_cm3": 2.954, "optical_permittivity_zz": 2.639, "gap_ev": {"r2scan": 4.526, "hse06": 5.613, "dielectric_dependent_pbe0": 7.676, "dielectric_dependent_pbe0_with_vibrations": 7.405}, "cations": {"Al": {"anions_around": 4.591, "median_bond_angstrom": 1.812}, "Si": {"anions_around": 4.0, "median_bond_angstrom": 1.618}}, "largest_force_left_ev_angstrom": 0.034, "structure_from_learned_potential": {"lattice_angstrom": [[11.257, 0.0, 0.0], [0.0, 11.257, 0.0], [0.0, 0.0, 11.257]], "sites_fractional": [["Al", 0.1155, 0.8254, 0.8177], ["O", 0.4883, 0.6664, 0.5915], ["O", 0.5633, 0.4474, 0.9132], ["O", 0.3426, 0.9541, 0.4149], ["Al", 0.5408, 0.6243, 0.7326], ["O", 0.0956, 0.3414, 0.3199], ["O", 0.8467, 0.5067, 0.8612], ["Al", 0.5917, 0.2262, 0.0287], ["O", 0.8166, 0.3676, 0.6414], ["Si", 0.8281, 0.474, 0.35], ["Al", 0.6816, 0.7471, 0.0731], ["O", 0.1896, 0.5013, 0.8966], ["O", 0.9861, 0.5098, 0.6645], ["Al", 0.3706, 0.0396, 0.1545], ["O", 0.2465, 0.0836, 0.5798], ["Al", 0.718, 0.7727, 0.6171], ["O", 0.7871, 0.7365, 0.4703], ["O", 0.7529, 0.2811, 0.8764], ["O", 0.0459, 0.0665, 0.6744], ["O", 0.7726, 0.9531, 0.8484], ["O", 0.8263, 0.3323, 0.3087], ["Al", 0.4664, 0.4103, 0.3234], ["O", 0.4813, 0.7216, 0.3634], ["Si", 0.4112, 0.6462, 0.4714], ["O", 0.5201, 0.0759, 0.3987], ["Al", 0.6357, 0.8822, 0.8631], ["O", 0.7035, 0.5391, 0.3591], ["O", 0.6542, 0.3472, 0.1041], ["Al", 0.2139, 0.0588, 0.7268], ["O", 0.1211, 0.1276, 0.3927], ["Al", 0.2854, 0.1671, 0.9242], ["Al", 0.6349, 0.1726, 0.3474], ["O", 0.4187, 0.5079, 0.4365], ["Al", 0.6284, 0.016, 0.5248], ["Al", 0.2076, 0.985, 0.3277], ["O", 0.1236, 0.8585, 0.3742], ["Al", 0.4001, 0.661, 0.9862], ["Al", 0.8878, 0.3598, 0.9006], ["O", 0.9127, 0.5101, 0.2338], ["O", 0.6842, 0.7491, 0.2327], ["Al", 0.9023, 0.6457, 0.5245], ["Al", 0.9832, 0.3524, 0.6326], ["Al", 0.2962, 0.4031, 0.1112], ["O", 0.5543, 0.6591, 0.0317], ["O", 0.1381, 0.2981, 0.6148], ["Al", 0.6063, 0.0122, 0.1149], ["O", 0.1539, 0.1408, 0.8547], ["Al", 0.0103, 0.1519, 0.807], ["O", 0.1623, 0.6866, 0.761], ["Al", 0.238, 0.2512, 0.3382], ["O", 0.4095, 0.6243, 0.8252], ["O", 0.7052, 0.071, 0.2341], ["O", 0.1535, 0.469, 0.123], ["O", 0.0521, 0.6977, 0.5272], ["Si", 0.1408, 0.5675, 0.0126], ["O", 0.7173, 0.143, 0.4867], ["Al", 0.1059, 0.604, 0.6429], ["O", 0.4994, 0.0534, 0.612], ["Al", 0.7837, 0.1178, 0.8858], ["O", 0.278, 0.703, 0.4755], ["O", 0.9676, 0.8694, 0.784], ["O", 0.361, 0.8176, 0.9715], ["Al", 0.809, 0.5133, 0.7087], ["O", 0.2428, 0.917, 0.7863], ["Al", 0.9159, 0.9059, 0.9578], ["O", 0.9331, 0.0778, 0.9181], ["Al", 0.8054, 0.3953, 0.1426], ["Al", 0.069, 0.4877, 0.2594], ["O", 0.331, 0.3592, 0.2537], ["O", 0.1232, 0.6185, 0.3206], ["O", 0.6843, 0.1049, 0.0032], ["O", 0.2365, 0.6714, 0.0527], ["O", 0.3898, 0.4974, 0.0274], ["O", 0.9101, 0.5061, 0.46], ["O", 0.2334, 0.5162, 0.6254], ["O", 0.0873, 0.8557, 0.9727], ["O", 0.8651, 0.9496, 0.1012], ["O", 0.3522, 0.1251, 0.7853], ["O", 0.4992, 0.1367, 0.1179], ["O", 0.4882, 0.9354, 0.2016], ["O", 0.9828, 0.303, 0.7911], ["Si", 0.149, 0.7256, 0.4116], ["Al", 0.5886, 0.4995, 0.0643], ["O", 0.0097, 0.6145, 0.0141], ["Al", 0.5955, 0.6298, 0.294], ["Al", 0.8608, 0.6041, 0.984], ["Al", 0.4167, 0.3831, 0.9031], ["O", 0.9563, 0.2362, 0.513], ["O", 0.5186, 0.9815, 0.8322], ["O", 0.9157, 0.3526, 0.048], ["Al", 0.7566, 0.2249, 0.6154], ["Al", 0.4794, 0.904, 0.3536], ["O", 0.828, 0.126, 0.72], ["O", 0.3304, 0.2663, 0.4784], ["O", 0.7471, 0.5461, 0.0809], ["O", 0.822, 0.6618, 0.6612], ["O", 0.6182, 0.8852, 0.4346], ["O", 0.6221, 0.8817, 0.0206], ["O", 0.6262, 0.7607, 0.7551], ["O", 0.5137, 0.2436, 0.8877], ["O", 0.5232, 0.5176, 0.2147], ["Al", 0.5066, 0.1288, 0.7541], ["Al", 0.8665, 0.9707, 0.714], ["O", 0.2869, 0.1232, 0.2581], ["O", 0.8137, 0.7527, 0.9804], ["Al", 0.2195, 0.8326, 0.0591], ["O", 0.6133, 0.2393, 0.6921], ["Al", 0.9733, 0.2361, 0.3513], ["O", 0.6454, 0.5026, 0.7189], ["Al", 0.278, 0.5491, 0.7767], ["Al", 0.7456, 0.8303, 0.356], ["Al", 0.2816, 0.362, 0.607], ["Al", 0.6315, 0.3564, 0.8016], ["O", 0.3117, 0.2979, 0.9963], ["O", 0.2471, 0.921, 0.182], ["O", 0.3576, 0.3958, 0.7546], ["O", 0.9342, 0.1336, 0.2438], ["O", 0.7484, 0.9273, 0.6158], ["Al", 0.1007, 0.1531, 0.5472], ["O", 0.5735, 0.3084, 0.3469], ["Si", 0.8508, 0.0222, 0.2229], ["O", 0.8559, 0.9288, 0.3313], ["Al", 0.3719, 0.9441, 0.8807], ["Al", 0.386, 0.0911, 0.4978], ["O", 0.325, 0.0394, 0.9998]]}, "structure_after_r2scan": {"lattice_angstrom": [[10.971, 0.047, 0.099], [0.047, 11.187, -0.371], [0.099, -0.371, 11.662]], "sites_fractional": [["Al", 0.1117, 0.8256, 0.8122], ["O", 0.5216, 0.677, 0.5914], ["O", 0.5616, 0.452, 0.9098], ["O", 0.3443, 0.9731, 0.4104], ["Al", 0.539, 0.6182, 0.7419], ["O", 0.0978, 0.331, 0.3328], ["O", 0.8499, 0.5159, 0.8466], ["Al", 0.5855, 0.2338, 0.0279], ["O", 0.816, 0.3622, 0.6432], ["Si", 0.8172, 0.4405, 0.3576], ["Al", 0.6795, 0.7531, 0.0737], ["O", 0.1816, 0.5053, 0.9074], ["O", 0.9832, 0.5094, 0.6541], ["Al", 0.359, 0.0493, 0.1505], ["O", 0.2622, 0.1026, 0.5933], ["Al", 0.6799, 0.754, 0.6063], ["O", 0.7822, 0.7388, 0.4574], ["O", 0.7597, 0.2821, 0.8722], ["O", 0.0622, 0.0566, 0.6704], ["O", 0.7647, 0.9561, 0.8529], ["O", 0.8163, 0.2965, 0.367], ["Al", 0.4806, 0.4196, 0.3171], ["O", 0.4977, 0.7141, 0.3731], ["Si", 0.4299, 0.6474, 0.4745], ["O", 0.5284, 0.0984, 0.4086], ["Al", 0.6336, 0.8739, 0.8755], ["O", 0.6993, 0.5244, 0.358], ["O", 0.6558, 0.362, 0.0919], ["Al", 0.219, 0.0574, 0.7271], ["O", 0.1116, 0.1054, 0.4058], ["Al", 0.2723, 0.1674, 0.9304], ["Al", 0.6646, 0.1878, 0.362], ["O", 0.435, 0.5058, 0.4436], ["Al", 0.6291, 0.0143, 0.528], ["Al", 0.2038, 0.9826, 0.33], ["O", 0.1385, 0.8454, 0.3762], ["Al", 0.3915, 0.667, 0.9854], ["Al", 0.8943, 0.3685, 0.8812], ["O", 0.8972, 0.4556, 0.2345], ["O", 0.6926, 0.747, 0.2274], ["Al", 0.8949, 0.6456, 0.5099], ["Al", 0.9858, 0.3494, 0.6325], ["Al", 0.2978, 0.4098, 0.1163], ["O", 0.5457, 0.6693, 0.0329], ["O", 0.1395, 0.301, 0.6049], ["Al", 0.6076, 0.0281, 0.1173], ["O", 0.1484, 0.1481, 0.8485], ["Al", 0.0026, 0.1417, 0.7948], ["O", 0.1534, 0.679, 0.7632], ["Al", 0.2538, 0.2672, 0.3395], ["O", 0.4011, 0.6196, 0.8271], ["O", 0.7099, 0.0764, 0.2375], ["O", 0.1482, 0.4731, 0.1314], ["O", 0.0521, 0.696, 0.5289], ["Si", 0.1333, 0.5699, 0.0271], ["O", 0.7295, 0.1299, 0.495], ["Al", 0.1059, 0.6028, 0.6362], ["O", 0.4962, 0.0499, 0.6127], ["Al", 0.784, 0.121, 0.8915], ["O", 0.2883, 0.6978, 0.4861], ["O", 0.9611, 0.864, 0.776], ["O", 0.3516, 0.822, 0.9645], ["Al", 0.8045, 0.5135, 0.6994], ["O", 0.241, 0.9135, 0.7809], ["Al", 0.9144, 0.914, 0.9531], ["O", 0.9359, 0.0791, 0.9162], ["Al", 0.8069, 0.4204, 0.1087], ["Al", 0.0616, 0.4716, 0.2718], ["O", 0.3359, 0.3726, 0.2539], ["O", 0.1252, 0.6029, 0.3322], ["O", 0.6907, 0.1174, 0.0124], ["O", 0.2312, 0.6792, 0.059], ["O", 0.3893, 0.5021, 0.0312], ["O", 0.9164, 0.5042, 0.4414], ["O", 0.2398, 0.5146, 0.6304], ["O", 0.0809, 0.8592, 0.963], ["O", 0.8676, 0.9543, 0.0953], ["O", 0.3556, 0.1107, 0.8027], ["O", 0.4893, 0.1453, 0.108], ["O", 0.4842, 0.9557, 0.1994], ["O", 0.9869, 0.2973, 0.7773], ["Si", 0.1576, 0.7164, 0.4189], ["Al", 0.5775, 0.5105, 0.0582], ["O", 0.9999, 0.6228, 0.0324], ["Al", 0.6093, 0.6306, 0.293], ["Al", 0.8606, 0.616, 0.9687], ["Al", 0.4116, 0.3835, 0.9027], ["O", 0.9535, 0.2182, 0.5303], ["O", 0.5202, 0.9745, 0.8353], ["O", 0.926, 0.3755, 0.0216], ["Al", 0.7778, 0.2104, 0.6193], ["Al", 0.4884, 0.9501, 0.3456], ["O", 0.8395, 0.1095, 0.7221], ["O", 0.337, 0.2716, 0.4768], ["O", 0.7467, 0.5638, 0.0672], ["O", 0.8001, 0.6512, 0.6363], ["O", 0.6213, 0.9007, 0.4151], ["O", 0.6206, 0.8901, 0.0282], ["O", 0.6246, 0.7499, 0.7719], ["O", 0.5173, 0.2451, 0.8872], ["O", 0.5267, 0.525, 0.2106], ["Al", 0.511, 0.1173, 0.7574], ["Al", 0.8434, 0.9484, 0.7169], ["O", 0.2801, 0.1331, 0.2603], ["O", 0.8069, 0.7623, 0.9681], ["Al", 0.2103, 0.8424, 0.0539], ["O", 0.6244, 0.2221, 0.6987], ["Al", 0.9802, 0.2138, 0.371], ["O", 0.6381, 0.4918, 0.7188], ["Al", 0.2632, 0.5455, 0.7837], ["Al", 0.7529, 0.8336, 0.349], ["Al", 0.2851, 0.3594, 0.6101], ["Al", 0.6327, 0.3501, 0.8019], ["O", 0.3091, 0.3018, 0.999], ["O", 0.2358, 0.928, 0.1804], ["O", 0.3491, 0.388, 0.7597], ["O", 0.9457, 0.1325, 0.244], ["O", 0.7223, 0.9107, 0.6204], ["Al", 0.1073, 0.1449, 0.5543], ["O", 0.5787, 0.306, 0.3282], ["Si", 0.857, 0.0229, 0.2189], ["O", 0.8669, 0.927, 0.3164], ["Al", 0.366, 0.9483, 0.8796], ["Al", 0.3912, 0.1069, 0.5018], ["O", 0.3047, 0.0406, 0.0034]]}, "run_times": ["r²SCAN and HSE06 on the channel's crystal in our DFT code (8 atoms): 44 s on 16 vCPUs (Intel Xeon).", "melt and quench of the insulator on the channel with PET-MAD, 10 runs (257 atoms): 643 to 1,427 s each on 16 vCPUs (AMD EPYC, Intel Xeon).", "r²SCAN relaxation of the stack in our DFT code, 10 runs (257 atoms): 237 to 560 s each on 16 vCPUs (AMD EPYC, Intel Xeon).", "melt, quench and vibrations of the glass with PET-MAD, on its energy's gradient, 6 runs (125 atoms): 4,463 to 4,611 s each on 4 vCPUs (AMD EPYC).", "r²SCAN relaxation of the glass in our DFT code, 6 runs (125 atoms): 143 to 1,448 s each on 16 vCPUs (AMD EPYC, Intel Xeon).", "levels of the glass in our DFT code, once with HSE06 and twice with dielectric-dependent PBE0, 6 runs (125 atoms): 157 to 767 s each on 16 vCPUs (AMD EPYC, Intel Xeon)."]}